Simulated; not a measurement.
{"formula": "SiSe2", "space_group": "I-42d", "property": "point defect", "of": {"defect": "Al on Si's site"}, "method": {"name": "HSE06 supercell at one k-point, with the atoms held where r²SCAN+rVV10 left them after a search in PBEsol, and corrected for its size", "program": "VASP 6.6.1, with our DFT code for the band gap and the permittivities, and pydefect 0.10.1 for the correction", "known_error": "Only two deep acceptors' levels were checked, which were 0.06 and 0.13 eV deeper than measured; it binds localised holes less deeply than our study in r²SCAN, by up to 2 eV in the widest gaps."}, "notes": ["Charges from +1 to −1 were calculated, in a supercell of 48 atoms whose images lie 11.6 Å apart. There, at one mean-value k-point, away from Γ, VASP relaxed nine defect structures with PBEsol, and then, with r²SCAN+rVV10, the best at each charge that the defect held. A relaxation stops, often at its first step in the second functional, once it is predicted to gain under 4 meV more in the first or 8 meV in the second, and that gain is counted. One that runs out of steps may have up to 50 meV left. The size correction (after Kumagai and Oba) uses a static permittivity of 7.8 to 8.6 by axis.", "Only the nearest neighbours are listed, so longer bonds may be left out.", "The remaining notes are on the crystal's structure and ground state.", "The gap in r²SCAN+rVV10 is typically 20 to 30% too narrow, by our tests."], "caution": "Some of these results are doubtful; see the notes after them.", "values": {"host_band_gap_eV": 3.27, "stable_charges": [0, -1], "further_charges_may_be_stable": true, "transition_levels": [{"charges": "0/-1", "above_valence_band_eV": 0.34, "below_conduction_band_eV": 2.93}]}, "structure": {"cell": {"a": 5.784, "c": 9.17}, "sites": [["Si", "4a", 0, 0, 0], ["Se", "8d", 0.2334, 0.25, 0.125]], "relaxed_in": "r²SCAN+rVV10", "starting_structure": "a calculated one from the Alexandria database"}, "ground_state": {"method": "r²SCAN+rVV10", "program": "our DFT code", "energy_above_hull_meV_per_atom": 0, "magnetic_order": "none"}, "notes_on_the_results": {"notes": ["VASP then ran HSE06 on four of the defect's structures and on the perfect cell, with the atoms held. Those are the states that were stable in r²SCAN or might become so, and the hybrid hasn't tested any other charge. The valence-band top is the perfect cell's highest level, moved by r²SCAN's step from its k-point to the true top, and the gap of 3.3 eV is HSE06's by our DFT code.", "As the Fermi level rises through the gap, the defect's charge goes from 0 to −1. (0/−1) lies 0.34 eV above the valence-band top and 2.93 eV below the conduction-band bottom. No positive state was found to be stable in the gap (but no starting structure put a second hole into the first one's distortion).", "Counting from the valence-band top, the study from r²SCAN+rVV10's energies, in the same gap, has (0/−1) at 0.56 eV. That study's energy at a charge of 0 isn't plain r²SCAN's, whose self-interaction tends to spread a carrier. The trapped hole's energy is taken from its orbital, as calculated in the same structure without that carrier.", "At a charge of −1, it has 4 Se at 2.38 Å, where Si had 4 Se at 2.29 Å. At a charge of 0, with one unpaired electron and 39% of the atoms' spin on three Se, it has 4 Se at 2.39 Å, where Si had 4 Se at 2.29 Å.", "With self-interaction taken out, the study in r²SCAN traps a hole 0.56 eV from the valence-band top, at a charge of 0. Methods can differ by half an eV or more on such a carrier, even on one structure.", "HSE06 often makes so wide a gap too narrow, by a few tenths of an eV or, in the widest, by over 2 eV, so levels may lie further from one edge or both than is given, and one just inside the true gap may be missed.", "Another form of this crystal is 4 meV per atom lower, so this one may be unstable to a distortion that this supercell can't hold."]}, "run_times": {"this_property": ["Our DFT code, r²SCAN single point, 2 runs (6 atoms): 6 s (75 k-points) and 8 s (245 k-points) on 4 vCPUs (AMD EPYC).", "Our DFT code, r²SCAN single point with band energies, 3 runs (6 atoms, 75 k-points): from 7 s (bands at 17 k-points) to 12 s (bands at 60 k-points) on 4 vCPUs (AMD EPYC), summing to 27 s.", "Our DFT code, HSE06 single point with band energies (6 atoms, 75 k-points, bands at 4 k-points): 46 s on 16 vCPUs (Intel Xeon).", "Our DFT code, r²SCAN single point with band energies (6 atoms, 5×5×5 k-mesh, bands at 4 k-points): 12 s on 4 vCPUs (Intel Xeon).", "Our DFT code, r²SCAN DFPT Γ-point phonons, permittivity and Born charges with their ground state (6 atoms, 5×5×5 k-mesh, further k-points of its own for the field's response): 9 s on 16 vCPUs (AMD EPYC).", "pydefect, finite-size charge corrections, 15 runs: 2 to 3 s each on 4 vCPUs (AMD EPYC), summing to 36 s.", "Its runs, timed or not, include those on the perfect crystal, and the semilocal search for the defect's structures."]}}